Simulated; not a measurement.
{"pair": "Co–Cs", "atomic_numbers": [27, 55], "series": ["Short-range repulsion between Co and another atom", "Short-range repulsion between Cs and another atom"], "about": "The energy of two neutral atoms as they're pushed together, over that of the separate atoms in the same method. It sets how an ion scatters and slows in plasma etching, sputtering and implantation. Each value is that of the lowest electronic state found with the nuclei at rest. A real collision can be too fast to stay in that state, and can eject electrons, and in a solid the neighbours change the last few eV.", "method": "All-electron calculations in PySCF, spin-unrestricted, with scalar relativity (spin-free X2C), Gaussian nuclei, density fitting and no spin–orbit coupling. The basis is Dyall's uncontracted all-electron triple-zeta one, to which we added even-tempered diffuse functions, and d and f functions in its gaps. It has no counterpoise correction. Of the functionals, r²SCAN is the main one, and only ωB97M-V has a term for dispersion.", "search": "At each distance r²SCAN searched the spins and the numbers of filled σ, π, δ and φ orbitals, in the like double-zeta basis, with real orbitals and the symmetry C2v. It moved one electron at a time, tried the neighbouring distances' configurations and orbitals, and tried opposite spins on the two atoms. The other methods ranked up to twelve of its configurations within 2 eV of its lowest, in that basis. Its own lowest few and each of theirs were then run in the triple-zeta basis, where each method gives its lowest. They all start from r²SCAN's orbitals, so they can miss a state that it puts higher or lacks, as where Hartree–Fock would part the two spins further, or slide into another of the same symmetry. No solution's stability was tested, so one may be a saddle point, and too high. For each free atom, up to eight within 2 eV were run in every method. A d-block atom was also run from every high-spin filling of its s and d orbitals, and of their hybrids. Under about 100 eV, Hartree–Fock then made a like search of its own for the pair, and gives the lower of its two results. MP2 and CCSD(T) weren't run on that search's states.", "correlated_methods": "CCSD(T) is unrestricted MP2 in the triple-zeta basis, plus the difference between CCSD(T) and MP2 in the double-zeta one, without its highest empty orbitals. For the pair it's the lowest over the configurations that are lowest in r²SCAN, ωB97M-V or MP2. A run with an amplitude over 0.6 has broken down, and isn't counted, for the pair or for an atom. CCSD(T) also needs the same Hartree–Fock determinant in both bases. So under 100 eV it isn't given where a jump in the difference between their MP2 correlation energies suggests otherwise, as at about 0.2% of points. MP2 and CCSD(T) correlate the outer 36 of the 82 electrons, and are given only at distances where a gap still lies between those and the rest. In MP2 tests of four heavy pairs that freeze shallow shells, that raised the repulsion by up to 4% at 20 to 110 eV, and by up to 16% at a few eV.", "formulas": "ZBL, Kr–C and Molière aren't calculations of this pair. They're the general screened Coulomb formulas that simulators of sputtering and implantation use, with the last two on Firsov's screening length, as in SDTrimSP's manual (Mutzke et al., report IPP 2019-02).", "numerical_checks": "A sample of 89 pairs was searched again, about twice as widely. Atoms with open d shells are the hardest to search, and there is one such atom in 39 of those pairs, and two in 14. Of the sample's 1845 distances, the second search was over 0.05 eV lower at 5 (at worst by 0.08 eV, for Mg–La at 2.2 Å, or 4% of its energy of 2.11 eV), and the first at 4 (at worst by 0.12 eV, for Br–Zr at 2 Å, or 7.1% of its energy of -1.67 eV). At 24 test geometries of 12 pairs, a much finer grid, exact integrals on the same density, and dropping fewer nearly dependent functions each moved r²SCAN's repulsion by at most 0.004 eV, and at most 0.7%.", "lab_check": "This sort of pair hasn't been checked against measurements, which we have only for pairs of noble gases. Pairs of noble gases missed our check against 26 curves of 14 pairs, which were fitted to the scattering of fast beams between 1954 and 1974, and mostly come from one review (Leonas, Sov. Phys. Usp. 15, 266 (1973)). At the middles of those curves, from 0.4 to 78 eV, r²SCAN's closest approach is off by a mean 5.4% (the mark was 5%, the signed mean is +3.7% and the worst 13%), CCSD(T)'s by 5.4% and the ZBL formula's by 9.7%. In its changes between pairs, of a mean 0.61 Å, r²SCAN is off by 21% (the mark was a third), with the right sign in 219 of the 222 over 0.1 Å.", "doubts": ["CCSD(T) puts the free Co atom's configuration that is lowest in r²SCAN 0.6 eV over another. So the two methods' curves end in unlike atoms, and r²SCAN's last few eV are less sure, as are the formulas' errors against them.", "Some of these results are doubtful; see the notes after them."], "free_atoms_in_r²SCAN": {"Co": {"spin": 3, "highest_filled_level_eV": -4.22}, "Cs": {"spin": 1, "highest_filled_level_eV": -2.32}}, "energies_eV": [{"distance_Å": 0.3, "r²SCAN": 9048.4, "LDA": 9024.3, "PBE0": 9043.7, "ωB97M-V": 9049.0, "Hartree–Fock": 9064.2, "ZBL": 9325.0, "Kr–C": 8925.8, "Molière": 9419.9}, {"distance_Å": 0.35, "r²SCAN": 6083.6, "LDA": 6062.6, "PBE0": 6080.1, "ωB97M-V": 6085.0, "Hartree–Fock": 6100.0, "ZBL": 6263.2, "Kr–C": 5993.8, "Molière": 6610.0}, {"distance_Å": 0.4, "r²SCAN": 4267.7, "LDA": 4250.3, "PBE0": 4265.5, "ωB97M-V": 4269.8, "Hartree–Fock": 4283.9, "ZBL": 4353.0, "Kr–C": 4154.8, "Molière": 4784.7}, {"distance_Å": 0.45, "r²SCAN": 3034.6, "LDA": 3020.8, "PBE0": 3032.8, "ωB97M-V": 3036.6, "Hartree–Fock": 3047.6, "MP2": 3042.0, "CCSD(T)": 3042.5, "ZBL": 3109.4, "Kr–C": 2954.8, "Molière": 3541.1}, {"distance_Å": 0.5, "r²SCAN": 2162.9, "LDA": 2151.7, "PBE0": 2161.4, "ωB97M-V": 2164.9, "Hartree–Fock": 2172.9, "MP2": 2168.3, "CCSD(T)": 2168.7, "ZBL": 2271.2, "Kr–C": 2146.5, "Molière": 2663.8}, {"distance_Å": 0.6, "r²SCAN": 1170.6, "LDA": 1162.5, "PBE0": 1170.3, "ωB97M-V": 1173.0, "Hartree–Fock": 1180.8, "MP2": 1175.1, "CCSD(T)": 1176.0, "ZBL": 1276.7, "Kr–C": 1192.2, "Molière": 1560.4}, {"distance_Å": 0.7, "r²SCAN": 686.7, "LDA": 679.8, "PBE0": 687.2, "ωB97M-V": 689.2, "Hartree–Fock": 699.3, "MP2": 690.1, "CCSD(T)": 692.1, "ZBL": 756.3, "Kr–C": 698.0, "Molière": 943.5}, {"distance_Å": 0.8, "r²SCAN": 415.1, "LDA": 409.2, "PBE0": 415.7, "ωB97M-V": 417.4, "Hartree–Fock": 427.9, "MP2": 416.9, "CCSD(T)": 419.6, "ZBL": 465.8, "Kr–C": 424.9, "Molière": 583.1}, {"distance_Å": 0.9, "r²SCAN": 249.5, "LDA": 244.6, "PBE0": 250.3, "ωB97M-V": 251.6, "Hartree–Fock": 261.3, "MP2": 249.9, "CCSD(T)": 253.0, "ZBL": 295.8, "Kr–C": 266.2, "Molière": 366.3}, {"distance_Å": 1.0, "r²SCAN": 151.2, "LDA": 147.0, "PBE0": 152.1, "ωB97M-V": 153.1, "Hartree–Fock": 162.2, "MP2": 150.6, "CCSD(T)": 153.9, "ZBL": 192.6, "Kr–C": 170.4, "Molière": 233.0}, {"distance_Å": 1.1, "r²SCAN": 93.3, "LDA": 89.56, "PBE0": 94.19, "ωB97M-V": 95.04, "Hartree–Fock": 103.6, "MP2": 92.11, "CCSD(T)": 95.41, "ZBL": 128.1, "Kr–C": 110.9, "Molière": 149.7}, {"distance_Å": 1.2, "r²SCAN": 58.38, "LDA": 55.01, "PBE0": 59.23, "ωB97M-V": 59.91, "Hartree–Fock": 68.17, "MP2": 56.58, "CCSD(T)": 60.09, "ZBL": 86.91, "Kr–C": 73.06, "Molière": 97.01}, {"distance_Å": 1.3, "r²SCAN": 36.74, "LDA": 33.62, "PBE0": 37.57, "ωB97M-V": 38.11, "Hartree–Fock": 46.37, "MP2": 34.25, "CCSD(T)": 38.16, "ZBL": 59.99, "Kr–C": 48.62, "Molière": 63.29}, {"distance_Å": 1.4, "r²SCAN": 23.06, "LDA": 20.12, "PBE0": 23.88, "ωB97M-V": 24.33, "Hartree–Fock": 32.37, "MP2": 19.85, "CCSD(T)": 24.27, "ZBL": 42.07, "Kr–C": 32.61, "Molière": 41.54}, {"distance_Å": 1.5, "r²SCAN": 14.32, "LDA": 11.52, "PBE0": 15.15, "ωB97M-V": 15.52, "Hartree–Fock": 22.76, "MP2": 10.44, "CCSD(T)": 15.37, "ZBL": 29.95, "Kr–C": 22.01, "Molière": 27.41}, {"distance_Å": 1.6, "r²SCAN": 8.768, "LDA": 6.088, "PBE0": 9.613, "ωB97M-V": 9.921, "Hartree–Fock": 16.54, "MP2": 4.384, "CCSD(T)": 9.702, "ZBL": 21.6, "Kr–C": 14.94, "Molière": 18.16}, {"distance_Å": 1.8, "r²SCAN": 3.065, "LDA": 0.779, "PBE0": 3.787, "ωB97M-V": 4.104, "Hartree–Fock": 9.62, "MP2": 2.294, "CCSD(T)": 4.257, "ZBL": 11.64, "Kr–C": 6.968, "Molière": 8.065}, {"distance_Å": 2.0, "r²SCAN": 0.588, "LDA": -0.896, "PBE0": 1.332, "ωB97M-V": 1.569, "Hartree–Fock": 6.003, "MP2": -0.176, "CCSD(T)": 1.638, "ZBL": 6.527, "Kr–C": 3.294, "Molière": 3.627}, {"distance_Å": 2.2, "r²SCAN": -0.318, "LDA": -1.555, "PBE0": 0.327, "ωB97M-V": 0.488, "Hartree–Fock": 4.232, "MP2": 0.26, "CCSD(T)": 0.475, "ZBL": 3.774, "Kr–C": 1.574, "Molière": 1.647}, {"distance_Å": 2.4, "r²SCAN": -0.836, "LDA": -1.68, "PBE0": -0.311, "ωB97M-V": -0.189, "Hartree–Fock": 3.24, "MP2": -0.39, "CCSD(T)": -0.132, "ZBL": 2.235, "Kr–C": 0.758, "Molière": 0.754}], "closest_approach": {"about": "The turning point of a head-on collision with that energy in the centre-of-mass frame, by interpolating each method's energies.", "values": [{"energy_eV": 1, "distance_Å": {"r²SCAN": 1.949, "LDA": 1.784, "PBE0": 2.052, "ωB97M-V": 2.092, "MP2": 1.867, "CCSD(T)": 2.094, "ZBL": 2.721, "Kr–C": 2.324, "Molière": 2.328}, "formulas'_errors_in_%_of_r²SCAN's_distance": {"ZBL": 39.6, "Kr–C": 19.2, "Molière": 19.4}, "of_the_methods_but_Hartree–Fock": {"spread_in_%_of_r²SCAN's_distance": 15.9, "against_ZBL": "all stop the atoms closer together"}}, {"energy_eV": 3, "distance_Å": {"r²SCAN": 1.804, "LDA": 1.689, "PBE0": 1.847, "ωB97M-V": 1.868, "MP2": 1.725, "CCSD(T)": 1.877, "ZBL": 2.287, "Kr–C": 2.025, "Molière": 2.048}, "formulas'_errors_in_%_of_r²SCAN's_distance": {"ZBL": 26.8, "Kr–C": 12.3, "Molière": 13.5}, "of_the_methods_but_Hartree–Fock": {"spread_in_%_of_r²SCAN's_distance": 10.4, "against_ZBL": "all stop the atoms closer together"}}, {"energy_eV": 10, "distance_Å": {"r²SCAN": 1.573, "LDA": 1.524, "PBE0": 1.591, "ωB97M-V": 1.598, "Hartree–Fock": 1.785, "MP2": 1.506, "CCSD(T)": 1.593, "ZBL": 1.851, "Kr–C": 1.705, "Molière": 1.747}, "formulas'_errors_in_%_of_r²SCAN's_distance": {"ZBL": 17.7, "Kr–C": 8.3, "Molière": 11.0}, "of_the_methods_but_Hartree–Fock": {"spread_in_%_of_r²SCAN's_distance": 5.9, "against_ZBL": "all stop the atoms closer together"}}, {"energy_eV": 30, "distance_Å": {"r²SCAN": 1.344, "LDA": 1.323, "PBE0": 1.35, "ωB97M-V": 1.353, "Hartree–Fock": 1.421, "MP2": 1.325, "CCSD(T)": 1.353, "ZBL": 1.499, "Kr–C": 1.421, "Molière": 1.478}, "formulas'_errors_in_%_of_r²SCAN's_distance": {"ZBL": 11.6, "Kr–C": 5.8, "Molière": 10.0}, "of_the_methods_but_Hartree–Fock": {"spread_in_%_of_r²SCAN's_distance": 2.3, "against_ZBL": "all stop the atoms closer together"}}, {"energy_eV": 100, "distance_Å": {"r²SCAN": 1.085, "LDA": 1.078, "PBE0": 1.087, "ωB97M-V": 1.089, "Hartree–Fock": 1.108, "MP2": 1.083, "CCSD(T)": 1.09, "ZBL": 1.163, "Kr–C": 1.125, "Molière": 1.193}, "formulas'_errors_in_%_of_r²SCAN's_distance": {"ZBL": 7.2, "Kr–C": 3.6, "Molière": 9.9}, "of_the_methods_but_Hartree–Fock": {"spread_in_%_of_r²SCAN's_distance": 1.1, "against_ZBL": "all stop the atoms closer together"}}, {"energy_eV": 300, "distance_Å": {"r²SCAN": 0.864, "LDA": 0.86, "PBE0": 0.864, "ωB97M-V": 0.865, "Hartree–Fock": 0.872, "MP2": 0.864, "CCSD(T)": 0.866, "ZBL": 0.897, "Kr–C": 0.874, "Molière": 0.944}, "formulas'_errors_in_%_of_r²SCAN's_distance": {"ZBL": 3.8, "Kr–C": 1.2, "Molière": 9.3}, "of_the_methods_but_Hartree–Fock": {"spread_in_%_of_r²SCAN's_distance": 0.7, "against_ZBL": "all stop the atoms closer together"}}, {"energy_eV": 1000, "distance_Å": {"r²SCAN": 0.628, "LDA": 0.627, "PBE0": 0.628, "ωB97M-V": 0.629, "Hartree–Fock": 0.63, "MP2": 0.629, "CCSD(T)": 0.629, "ZBL": 0.646, "Kr–C": 0.632, "Molière": 0.688}, "formulas'_errors_in_%_of_r²SCAN's_distance": {"ZBL": 2.7, "Kr–C": 0.6, "Molière": 9.5}, "of_the_methods_but_Hartree–Fock": {"spread_in_%_of_r²SCAN's_distance": 0.4, "against_ZBL": "all stop the atoms closer together"}}, {"energy_eV": 3000, "distance_Å": {"r²SCAN": 0.4517, "LDA": 0.451, "PBE0": 0.4516, "ωB97M-V": 0.4518, "Hartree–Fock": 0.4523, "MP2": 0.452, "CCSD(T)": 0.452, "ZBL": 0.4555, "Kr–C": 0.4477, "Molière": 0.4788}, "formulas'_errors_in_%_of_r²SCAN's_distance": {"ZBL": 0.9, "Kr–C": -0.9, "Molière": 6.0}, "of_the_methods_but_Hartree–Fock": {"spread_in_%_of_r²SCAN's_distance": 0.2, "against_ZBL": "all stop the atoms closer together"}}]}, "momentum_transfer_cross_section": {"about": "The classical scattering integral of 1 − cos θ over the impact area, at that energy in the centre-of-mass frame, by our own quadrature. A calculated curve counts only where it's positive, so the pair's attraction is left out. The nuclear stopping is the energy that the moving atom loses to one at rest, integrated over the impact area, and so is that area times half its loss in a head-on collision. It's for the elements' mean masses, and leaves out electronic stopping.", "values": [{"energy_eV": 100, "area_Å²": {"r²SCAN": 4.23, "LDA": 4.17, "PBE0": 4.24, "ωB97M-V": 4.26, "MP2": 4.21, "CCSD(T)": 4.26, "ZBL": 4.95, "Kr–C": 4.59, "Molière": 5.09}, "formulas'_errors_in_%_of_r²SCAN's_area": {"ZBL": 17.0, "Kr–C": 8.4, "Molière": 20.3}, "nuclear_stopping": {"Co on Cs": {"energy_in_the_laboratory_eV": 144, "eV_Å²": {"r²SCAN": 260.0, "ZBL": 304.0}}, "Cs on Co": {"energy_in_the_laboratory_eV": 326, "eV_Å²": {"r²SCAN": 587.0, "ZBL": 686.0}}}}, {"energy_eV": 300, "area_Å²": {"r²SCAN": 2.74, "LDA": 2.72, "PBE0": 2.74, "ωB97M-V": 2.75, "MP2": 2.75, "CCSD(T)": 2.76, "ZBL": 3.01, "Kr–C": 2.86, "Molière": 3.29}, "formulas'_errors_in_%_of_r²SCAN's_area": {"ZBL": 9.9, "Kr–C": 4.2, "Molière": 19.9}, "nuclear_stopping": {"Co on Cs": {"energy_in_the_laboratory_eV": 433, "eV_Å²": {"r²SCAN": 505.0, "ZBL": 556.0}}, "Cs on Co": {"energy_in_the_laboratory_eV": 977, "eV_Å²": {"r²SCAN": 1140.0, "ZBL": 1250.0}}}}, {"energy_eV": 1000, "area_Å²": {"r²SCAN": 1.54, "LDA": 1.53, "PBE0": 1.54, "ωB97M-V": 1.54, "MP2": 1.55, "CCSD(T)": 1.55, "ZBL": 1.62, "Kr–C": 1.55, "Molière": 1.84}, "formulas'_errors_in_%_of_r²SCAN's_area": {"ZBL": 5.3, "Kr–C": 0.8, "Molière": 19.4}, "nuclear_stopping": {"Co on Cs": {"energy_in_the_laboratory_eV": 1443, "eV_Å²": {"r²SCAN": 946.0, "ZBL": 996.0}}, "Cs on Co": {"energy_in_the_laboratory_eV": 3255, "eV_Å²": {"r²SCAN": 2130.0, "ZBL": 2250.0}}}}, {"energy_eV": 3000, "area_Å²": {"r²SCAN": 0.814, "LDA": 0.812, "PBE0": 0.814, "ωB97M-V": 0.815, "MP2": 0.816, "CCSD(T)": 0.816, "ZBL": 0.843, "Kr–C": 0.812, "Molière": 0.951}, "formulas'_errors_in_%_of_r²SCAN's_area": {"ZBL": 3.5, "Kr–C": -0.3, "Molière": 16.8}, "nuclear_stopping": {"Co on Cs": {"energy_in_the_laboratory_eV": 4330, "eV_Å²": {"r²SCAN": 1500.0, "ZBL": 1550.0}}, "Cs on Co": {"energy_in_the_laboratory_eV": 9766, "eV_Å²": {"r²SCAN": 3390.0, "ZBL": 3500.0}}}}]}, "electronic_states": {"about": "In r²SCAN. The screening is the energy as a share of the bare nuclei's repulsion. The spin is the excess of electrons with one spin over those with the other, or 2S. Where S² is well over S(S + 1), the determinant mixes several spin states, and its spin needn't be the true ground state's. Other methods' spins are given where their lowest configuration's differs. A dipole is positive if the second atom's end is. The next configuration's energy is over the lowest's, and is given only where one that was run lies within 1 eV. It has to differ in its numbers of σ, π, δ or φ electrons, or of doubly filled orbitals.", "values": [{"distance_Å": 0.3, "screening": 0.127, "electrons": "32 σ, 34 π, 12 δ, 4 φ", "spin": 2, "S²": 2.01, "highest_filled_level_eV": -2.88, "dipole_D": -1.1, "starts_tried": 20}, {"distance_Å": 0.35, "screening": 0.0996, "electrons": "31 σ, 36 π, 12 δ, 3 φ", "spin": 2, "S²": 2.0, "highest_filled_level_eV": -5.15, "dipole_D": 0.77, "starts_tried": 18}, {"distance_Å": 0.4, "screening": 0.0798, "electrons": "32 σ, 36 π, 12 δ, 2 φ", "spin": 0, "S²": 1.0, "highest_filled_level_eV": -6.65, "dipole_D": -0.57, "spin_in_other_methods": {"LDA": 2, "PBE0": 2, "ωB97M-V": 2, "Hartree–Fock": 2}, "next_configuration_eV": 0.93, "starts_tried": 15}, {"distance_Å": 0.45, "screening": 0.0639, "electrons": "32 σ, 36 π, 13 δ, 1 φ", "spin": 2, "S²": 2.01, "highest_filled_level_eV": -2.62, "dipole_D": -0.09, "starts_tried": 23}, {"distance_Å": 0.5, "screening": 0.0506, "electrons": "32 σ, 36 π, 14 δ", "spin": 0, "S²": 1.02, "highest_filled_level_eV": -2.68, "dipole_D": -0.42, "spin_in_other_methods": {"LDA": 2, "PBE0": 2, "ωB97M-V": 2, "Hartree–Fock": 2, "MP2": 2, "CCSD(T)": 2}, "next_configuration_eV": 0.02, "starts_tried": 22}, {"distance_Å": 0.6, "screening": 0.0328, "electrons": "33 σ, 36 π, 13 δ", "spin": 2, "S²": 2.01, "highest_filled_level_eV": -2.27, "dipole_D": -0.25, "spin_in_other_methods": {"LDA": 0, "ωB97M-V": 0, "MP2": 0, "CCSD(T)": 0}, "next_configuration_eV": 0.31, "starts_tried": 17}, {"distance_Å": 0.7, "screening": 0.0225, "electrons": "34 σ, 36 π, 12 δ", "spin": 0, "S²": 0.0, "highest_filled_level_eV": -1.82, "dipole_D": -2.8, "spin_in_other_methods": {"Hartree–Fock": 2}, "next_configuration_eV": 0.97, "starts_tried": 13}, {"distance_Å": 0.8, "screening": 0.0155, "electrons": "34 σ, 36 π, 12 δ", "spin": 0, "S²": 0.0, "highest_filled_level_eV": -3.54, "dipole_D": 0.59, "starts_tried": 6}, {"distance_Å": 0.9, "screening": 0.0105, "electrons": "34 σ, 36 π, 12 δ", "spin": 0, "S²": 0.0, "highest_filled_level_eV": -4.37, "dipole_D": 2.02, "starts_tried": 5}, {"distance_Å": 1.0, "screening": 0.00707, "electrons": "34 σ, 36 π, 12 δ", "spin": 0, "S²": 0.0, "highest_filled_level_eV": -4.46, "dipole_D": 1.4, "starts_tried": 6}, {"distance_Å": 1.1, "screening": 0.0048, "electrons": "34 σ, 36 π, 12 δ", "spin": 0, "S²": 0.0, "highest_filled_level_eV": -5.01, "dipole_D": 0.2, "starts_tried": 5}, {"distance_Å": 1.2, "screening": 0.00328, "electrons": "34 σ, 36 π, 12 δ", "spin": 0, "S²": 0.0, "highest_filled_level_eV": -5.9, "dipole_D": -0.43, "starts_tried": 5}, {"distance_Å": 1.3, "screening": 0.00223, "electrons": "34 σ, 36 π, 12 δ", "spin": 0, "S²": 0.0, "highest_filled_level_eV": -4.82, "dipole_D": -0.51, "starts_tried": 10}, {"distance_Å": 1.4, "screening": 0.00151, "electrons": "34 σ, 36 π, 12 δ", "spin": 0, "S²": 0.0, "highest_filled_level_eV": -3.98, "dipole_D": -0.39, "spin_in_other_methods": {"Hartree–Fock": 2}, "starts_tried": 11}, {"distance_Å": 1.5, "screening": 0.001, "electrons": "34 σ, 36 π, 12 δ", "spin": 0, "S²": 0.0, "highest_filled_level_eV": -3.36, "dipole_D": -0.14, "spin_in_other_methods": {"Hartree–Fock": 2}, "starts_tried": 15}, {"distance_Å": 1.6, "screening": 0.000656, "electrons": "34 σ, 36 π, 12 δ", "spin": 0, "S²": 0.0, "highest_filled_level_eV": -2.91, "dipole_D": 0.22, "spin_in_other_methods": {"Hartree–Fock": 2}, "next_configuration_eV": 0.84, "starts_tried": 15}, {"distance_Å": 1.8, "screening": 0.000258, "electrons": "35 σ, 36 π, 11 δ", "spin": 2, "S²": 2.02, "highest_filled_level_eV": -3.0, "dipole_D": 5.15, "spin_in_other_methods": {"LDA": 0, "MP2": 0}, "next_configuration_eV": 0.2, "starts_tried": 16}, {"distance_Å": 2.0, "screening": 5.5e-05, "electrons": "35 σ, 36 π, 11 δ", "spin": 2, "S²": 2.05, "highest_filled_level_eV": -3.19, "dipole_D": 5.75, "next_configuration_eV": 0.98, "starts_tried": 19}, {"distance_Å": 2.2, "screening": -3.27e-05, "electrons": "35 σ, 36 π, 11 δ", "spin": 2, "S²": 2.07, "highest_filled_level_eV": -3.23, "dipole_D": 6.61, "next_configuration_eV": 0.58, "starts_tried": 17}, {"distance_Å": 2.4, "screening": -9.39e-05, "electrons": "35 σ, 36 π, 11 δ", "spin": 2, "S²": 2.05, "highest_filled_level_eV": -3.19, "dipole_D": 7.12, "spin_in_other_methods": {"Hartree–Fock": 4}, "next_configuration_eV": 0.25, "starts_tried": 22}]}, "convergence_with_the_basis": [{"distance_Å": 0.45, "r²SCAN_eV": {"double_zeta": 3091.9, "triple_zeta": 3034.6, "quadruple_zeta": 3023.6}, "triple_over_quadruple_in_%": 0.4}, {"distance_Å": 0.9, "r²SCAN_eV": {"double_zeta": 254.8, "triple_zeta": 249.5, "quadruple_zeta": 249.0}, "triple_over_quadruple_in_%": 0.2}, {"distance_Å": 1.4, "r²SCAN_eV": {"double_zeta": 23.75, "triple_zeta": 23.06, "quadruple_zeta": 22.89}, "triple_over_quadruple_in_%": 0.7}, {"distance_Å": 1.8, "r²SCAN_eV": {"double_zeta": 3.18, "triple_zeta": 3.065, "quadruple_zeta": 3.036}, "triple_over_quadruple_in_%": 1.0}], "against_VASP": {"about": "How close VASP's PAW files can come. These are other runs than those above: r²SCAN without spin and with Fermi smearing of 0.3 eV, for the pair and its atoms, so that both codes treat spin and occupations alike. The values are free energies. VASP had its PBE-made files, a cubic box of 11 Å and the stated cutoff. Its error is against PySCF with all electrons, and includes those of its frozen cores, its overlapping spheres, its cutoff and its box, and that of PySCF's basis. The box's reached 3.5% in tests with Cs, at 3 eV. VASP's error is given as a percentage only where the all-electron repulsion is over 3 eV. A null is a run that didn't converge or finish, as VASP's may not where its spheres overlap far.", "values": [{"distance_Å": 1.0, "all_electrons_eV": 149.8, "VASP_eV": {"Co and Cs_sv at 400 eV": 162.0, "Co_pv and Cs_sv at 400 eV": 216.8, "Co_sv_GW and Cs_sv_GW at 900 eV": 190.9}, "error_in_%": {"Co and Cs_sv at 400 eV": 8.1, "Co_pv and Cs_sv at 400 eV": 44.7, "Co_sv_GW and Cs_sv_GW at 900 eV": 27.4}}, {"distance_Å": 1.1, "all_electrons_eV": 91.91, "VASP_eV": {"Co and Cs_sv at 400 eV": 109.0, "Co_pv and Cs_sv at 400 eV": 138.1, "Co_sv_GW and Cs_sv_GW at 900 eV": 127.1}, "error_in_%": {"Co and Cs_sv at 400 eV": 18.6, "Co_pv and Cs_sv at 400 eV": 50.2, "Co_sv_GW and Cs_sv_GW at 900 eV": 38.3}}, {"distance_Å": 1.2, "all_electrons_eV": 57.0, "VASP_eV": {"Co and Cs_sv at 400 eV": 72.09, "Co_pv and Cs_sv at 400 eV": 86.4, "Co_sv_GW and Cs_sv_GW at 900 eV": 84.22}, "error_in_%": {"Co and Cs_sv at 400 eV": 26.5, "Co_pv and Cs_sv at 400 eV": 51.6, "Co_sv_GW and Cs_sv_GW at 900 eV": 47.8}}, {"distance_Å": 1.3, "all_electrons_eV": 35.36, "VASP_eV": {"Co and Cs_sv at 400 eV": 46.54, "Co_pv and Cs_sv at 400 eV": 52.91, "Co_sv_GW and Cs_sv_GW at 900 eV": 54.1}, "error_in_%": {"Co and Cs_sv at 400 eV": 31.6, "Co_pv and Cs_sv at 400 eV": 49.7, "Co_sv_GW and Cs_sv_GW at 900 eV": 53.0}}, {"distance_Å": 1.4, "all_electrons_eV": 21.65, "VASP_eV": {"Co and Cs_sv at 400 eV": 29.2, "Co_pv and Cs_sv at 400 eV": 31.6, "Co_sv_GW and Cs_sv_GW at 900 eV": 32.69}, "error_in_%": {"Co and Cs_sv at 400 eV": 34.8, "Co_pv and Cs_sv at 400 eV": 45.9, "Co_sv_GW and Cs_sv_GW at 900 eV": 51.0}}, {"distance_Å": 1.5, "all_electrons_eV": 12.87, "VASP_eV": {"Co and Cs_sv at 400 eV": 17.75, "Co_pv and Cs_sv at 400 eV": 18.37, "Co_sv_GW and Cs_sv_GW at 900 eV": 18.41}, "error_in_%": {"Co and Cs_sv at 400 eV": 37.9, "Co_pv and Cs_sv at 400 eV": 42.7, "Co_sv_GW and Cs_sv_GW at 900 eV": 43.0}}, {"distance_Å": 1.6, "all_electrons_eV": 7.256, "VASP_eV": {"Co and Cs_sv at 400 eV": 10.39, "Co_pv and Cs_sv at 400 eV": 10.36, "Co_sv_GW and Cs_sv_GW at 900 eV": 9.781}, "error_in_%": {"Co and Cs_sv at 400 eV": 43.2, "Co_pv and Cs_sv at 400 eV": 42.7, "Co_sv_GW and Cs_sv_GW at 900 eV": 34.8}}, {"distance_Å": 1.8, "all_electrons_eV": 1.533, "VASP_eV": {"Co and Cs_sv at 400 eV": 2.909, "Co_pv and Cs_sv at 400 eV": 2.775, "Co_sv_GW and Cs_sv_GW at 900 eV": 2.189}}, {"distance_Å": 2.0, "all_electrons_eV": -0.475, "VASP_eV": {"Co and Cs_sv at 400 eV": 0.185, "Co_pv and Cs_sv at 400 eV": 0.15, "Co_sv_GW and Cs_sv_GW at 900 eV": -0.243}}, {"distance_Å": 2.2, "all_electrons_eV": -1.059, "VASP_eV": {"Co and Cs_sv at 400 eV": -0.713, "Co_pv and Cs_sv at 400 eV": -0.722, "Co_sv_GW and Cs_sv_GW at 900 eV": -0.949}}]}, "notes_on_the_results": {"doubts": ["At 1.8, 2 Å a coupled-cluster amplitude is over 0.25, so one determinant describes the pair poorly, and MP2 and CCSD(T) are less sure there.", "At 1.3, 1.4, 1.5, 1.6, 1.8, 2 Å MP2 is over 1.5 eV and over 10% from CCSD(T), so its second order isn't enough there."]}, "run_times": ["a free atom's levels in PySCF, in r²SCAN and then Hartree–Fock, to choose its frozen core, 2 runs (1 atoms): 6 to 7 s each on 16 vCPUs (AMD EPYC).", "all-electron runs of a free atom in PySCF: a search of its configurations in r²SCAN, and then LDA, PBE0, ωB97M-V, Hartree–Fock, MP2 and CCSD(T), 2 runs (1 atoms): 116 to 148 s each on 16 vCPUs (AMD EPYC).", "all-electron runs of the pair at each distance in PySCF: a search of its configurations in r²SCAN, and then LDA, PBE0, ωB97M-V, Hartree–Fock, MP2 and CCSD(T) (2 atoms): 5,974 s on 32 vCPUs (AMD EPYC).", "a search of the pair's configurations, in all-electron Hartree–Fock in PySCF (2 atoms): 4,294 s on 16 vCPUs (AMD EPYC).", "all-electron runs of a free atom in PySCF, from each high-spin filling of its s and d orbitals: r²SCAN, LDA, PBE0, ωB97M-V, Hartree–Fock, MP2 and CCSD(T) (1 atoms): 153 s on 16 vCPUs (Intel Xeon).", "all-electron r²SCAN single points without spin in PySCF, of the pair and its atoms (2 atoms): 218 s on 16 vCPUs (AMD EPYC)."]}